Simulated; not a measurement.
{"formula": "CrFe2SnC", "space_group": "C2/m", "property": "plasma frequency and Fermi velocity", "method": {"name": "r²SCAN", "program": "The DFT code and BoltzTraP2 26.3.1", "known_error": "In our tests on 28 metals, its plasma frequencies missed the measured ones by 13% in the median and were mostly too high, most of all in the magnets Fe and FeSn, at 1.7 and 2.6 times the measured."}, "notes": ["BoltzTraP2 interpolated the bands from 1233 irreducible k-points. The sums over the Fermi surface are at 300 K, without spin–orbit coupling. The plasma frequency is Drude's, unscreened. All electrons are taken to have one mean free path λ, which isn't calculated. Correlations that make electrons heavier are left out.", "These are the figures of the magnetic order that is given, and can change much with that order.", "The remaining notes are on the crystal's structure and ground state.", "r²SCAN puts the magnetic metals Cr, Fe and Co too low in energy beside many of their compounds, so one that has been made can seem unstable, most of all where that element is among its competing phases. r²SCAN puts grey tin, the reference for Sn, about 0.1 eV per atom too far below white tin, the metal (against the real difference in Mehl et al., arXiv:2010.07168). So a metal's formation energy can be about 0.1 eV too high for each Sn atom, as our fit to measured intermetallics also finds, with a wide scatter. That changes its energy above the hull only where elemental Sn is a competing phase.", "r²SCAN can give a metal moments that are too large, or that the real one lacks, and can choose the wrong order."], "structure": {"cell": {"a": 5.719, "b": 5.438, "c": 4.095, "beta": 92.19}, "sites": [["Cr", "2a", 0, 0, 0], ["Fe", "4f", 0.25, 0.25, 0.5], ["Sn", "2b", 0, 0.5, 0], ["C", "2c", 0, 0, 0.5]], "relaxed_in": "r²SCAN", "starting_structure": "a calculated one from the Alexandria database"}, "values": {"plasma_frequency_eV": 2.44, "rms_fermi_velocity_1e5_m_per_s": 2.69, "resistivity_times_mean_free_path_1e-16_ohm_m2": 23.4, "lowest_plasma_frequency_eV": 2.01, "highest_plasma_frequency_eV": 2.7, "resistivity_times_mean_free_path_along_best_axis_1e-16_ohm_m2": 17.8, "resistivity_times_mean_free_path_along_worst_axis_1e-16_ohm_m2": 33.3}, "ground_state": {"method": "r²SCAN", "program": "dft", "energy_above_hull_meV_per_atom": 130, "magnetic_order": "antiferromagnetic"}, "notes_on_the_results": {"notes": ["The plasma frequency is 2.70 eV along b, 2.57 at 24° from [10−1] and 2.01 at 5° from [101], with a root mean square of 2.44. On their own k-mesh, these sums have 0.40 states per eV and atom at the Fermi level.", "The resistivity times λ is 17.8 × 10⁻¹⁶ Ω m² along b, 23.7 at 26° from [10−1] and 33.3 at 8° from [101], with a harmonic mean of 23.4.", "The remaining notes are on the crystal's structure and ground state.", "The crystal's relaxation began in space group P4/mmm with 5 atoms in the primitive cell, and didn't keep that symmetry."]}, "run_times": {"this_property": ["r²SCAN single point with band energies, 6 runs (10 atoms, 700 k-points, spin-polarised): from 34 s (bands at 424 k-points) to 77 s (bands at 616 k-points) on 16 vCPUs (Intel Xeon), summing to 5.2 min.", "BoltzTraP2, band interpolation and Boltzmann transport, 3 runs (10 atoms, 10 bands): from 5 s (168 irreducible k-points) to 13 s (1,233 irreducible k-points) on 4 vCPUs (AMD EPYC), summing to 24 s.", "Together these used 85 vCPU-minutes."]}}